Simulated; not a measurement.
{"formula": "Ir4InB4", "space_group": "P4_2/n", "property": "Bader charges", "method": {"name": "r²SCAN, with Bader's analysis of the density", "program": "our DFT code", "known_error": "In our tests on over 100 crystals, our DFT code's and VASP's mean charges of an element differed by 0.01 e in the median, and by about 0.3 e at most, in perchlorates, where our DFT code's match a calculation with all the electrons."}, "notes": ["A Bader charge is not an oxidation state: in a salt it's usually smaller, and in an alloy it also counts how the atoms share the space.", "Our own script averages the atoms' charges, and gives any maximum of the density on a bond between two like atoms of a non-metal or metalloid to those atoms.", "Electrons between the atoms, as in an electride, count as an atom's unless the density has a maximum there.", "The values leave out spin–orbit coupling."], "values": {"mean_charges_e": {"Ir": -0.47, "In": 1.05, "B": 0.2}, "mean_basin_volumes_Å3": {"Ir": 17.6, "In": 17.7, "B": 7.1}}, "structure": {"origin_choice": 2, "cell": {"a": 7.578, "c": 4.057}, "sites": [["Ir", "8g", 0.0887, 0.6424, 0.6349], ["In", "2a", 0.25, 0.25, 0.25], ["B", "8g", 0.047, 0.917, 0.6373]], "relaxed_in": "r²SCAN", "starting_structure": "a calculated one from the Alexandria database"}, "ground_state": {"method": "r²SCAN", "program": "our DFT code", "energy_above_hull_meV_per_atom": 55, "magnetic_order": "none"}, "run_times": {"this_property": ["Our DFT code, r²SCAN single point with Bader charges (18 atoms, 400 k-points): 31 s on 16 vCPUs (Intel Xeon)."]}}